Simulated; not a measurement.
{"formula": "Ca8Au2In", "space_group": "C2/m", "property": "electric field gradients and quadrupole couplings", "method": {"name": "r²SCAN", "program": "dft", "known_error": "These runs use's own PAW data, which differ from the ground state's."}, "notes": ["The gradients are for atoms at rest. Vzz is the tensor's principal value of largest size. A coupling is the size of eQVzz/h, for the isotope's tabulated quadrupole moment Q (Stone, IAEA, INDC(NDS)-0833, 2021). A site's number counts its element's sites in the structure's order.", "Spin–orbit coupling is left out, which can move the gradients at and beside Au and In. In our tests it moved some heavy elements' by next to nothing, and Bi's in Bi₂Se₃ by over half."], "caution": "Some of these results are doubtful; see the notes after them.", "values": {"sites": {"Ca1": {"Vzz_1e21_V_per_m2": 3.13, "asymmetry": 0.3, "isotope": "43Ca", "quadrupole_coupling_size_MHz": 3.09, "highest_NQR_line_MHz": 0.656}, "Ca2": {"Vzz_1e21_V_per_m2": 2.5, "asymmetry": 0.58, "isotope": "43Ca", "quadrupole_coupling_size_MHz": 2.47, "highest_NQR_line_MHz": 0.51}, "Ca3": {"Vzz_1e21_V_per_m2": 1.65, "asymmetry": 0.97, "isotope": "43Ca", "quadrupole_coupling_size_MHz": 1.63, "highest_NQR_line_MHz": 0.313}, "Au": {"Vzz_1e21_V_per_m2": -5.54, "asymmetry": 0.46, "Vzz_axis": "along a", "isotope": "197Au", "quadrupole_coupling_size_MHz": 73.3, "highest_NQR_line_MHz": 37.9}, "In": {"Vzz_1e21_V_per_m2": 1.35, "asymmetry": 0.15, "isotope": "115In", "quadrupole_coupling_size_MHz": 25.2, "highest_NQR_line_MHz": 4.19}}}, "structure": {"cell": {"a": 9.366, "b": 13.733, "c": 5.708, "beta": 104.11}, "sites": [["Ca", "4g", 0, 0.2422, 0], ["Ca", "4i", 0.3736, 0, 0.1919], ["Ca", "8j", 0.1936, 0.1304, 0.5831], ["Au", "4h", 0, 0.3174, 0.5], ["In", "2a", 0, 0, 0]], "relaxed_in": "r²SCAN", "starting_structure": "a calculated one from the Alexandria database"}, "ground_state": {"method": "r²SCAN", "program": "dft", "energy_above_hull_meV_per_atom": 56, "magnetic_order": "none"}, "notes_on_the_results": {"notes": ["At Au, a coarser mesh of k-points changes the gradient by 6%.", "By Löwdin's projections in the DFT code, Au's d orbitals hold 9.66 electrons, and dxy + dx²−y² − (dxz + dyz)/2 − dz² is 0.00, with z along the axis of Vzz. These counts move charge from anions to cations, so they compare only between sites with like neighbours, and to about 0.03 electron. A positive imbalance makes Vzz more positive, but uneven p orbitals, which aren't counted, often outweigh it.", "The gradient at Au is less sure than the known error says. Those of linear gold(I) were 11 to 38% too small, and those of square-planar gold(III) up to 1.9 mm/s off, most of all where the measured one is near zero.", "At Ca1, Ca2, Ca3 and In, a coarser mesh of k-points may change the gradient by up to a quarter, or by 0.04 × 10²¹ V/m² where it is small.", "Where the asymmetry is near 1, Vzz's sign and axis say little."]}, "run_times": {"this_property": ["r²SCAN single point with electric field gradients (11 atoms, 588 k-points): 4.3 min on 4 vCPUs (Intel Xeon).", "r²SCAN single point with electric field gradients on a coarser k-mesh as a check (11 atoms, 270 k-points): 84 s on 4 vCPUs (Intel Xeon).", "r²SCAN single point (11 atoms, 270 k-points): 20 s on 16 vCPUs (AMD EPYC).", "Together these used 28 vCPU-minutes."]}}